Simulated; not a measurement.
{"formula": "Na2LiTlBr4", "space_group": "Cmcm", "property": "orbital make-up of the electronic states", "method": {"name": "r²SCAN+rVV10, with Löwdin's projections of the states", "program": "our DFT code", "known_error": "In our tests on 61 crystals, our DFT code and VASP agreed within 0.05 eV on a centre and 1 point on a share nine times in ten, but another choice of orbitals often changes a share by 10 to 60% of itself, and typically moves a centre by 0.1 eV, or by 0.3 for an early metal's d and 0.7 for a metal's p."}, "notes": ["Our DFT code projects the states on free atoms' orbitals, made orthogonal by Löwdin's method, and our own script averages over energy, so counts and shares are approximate.", "A shell's centre is the mean energy of the middle 80% of its filled states, over all its element's atoms, and its marks are the means around their 10% and 90% points. Its count includes its share of the bonds, so a formally empty shell has one too.", "Energies are from the valence-band top, and states are counted down to −17 eV. A shell may have gaps between its marks, so its centre is a mean and needn't be a level. Weight in a distant band can pull a mark far out, and the centre too.", "The shares of the highest filled and the lowest empty state are means over any states that are degenerate with them. Those within 0.3 eV can differ, since a flatter band nearby can outweigh that state.", "The rest of the states lies in shells that aren't named, such as most elements' outer s, or in no orbital, as between the atoms. Most metals' empty p shells aren't projected on, so their neighbours' counts and shares take in part of that weight.", "These states are calculated without spin–orbit coupling, which would split Br 4p and Tl 6p.", "The remaining notes are on the crystal's structure and ground state.", "Without spin–orbit coupling, the gap in r²SCAN+rVV10 of a halide of Tl or Pb is typically about 10% too narrow.", "With spin–orbit coupling a gap in r²SCAN+rVV10 is usually too narrow, so it needn't be nearer the real one than the gap without."], "structure": {"cell": {"a": 4.234, "b": 14.358, "c": 14.499}, "sites": [["Na", "8f", 0, 0.3723, 0.0503], ["Li", "4c", 0, 0.8429, 0.25], ["Tl", "4c", 0, 0.1173, 0.25], ["Br", "4a", 0, 0, 0], ["Br", "4c", 0, 0.4355, 0.25], ["Br", "8f", 0, 0.2623, 0.6163]], "relaxed_in": "r²SCAN+rVV10", "starting_structure": "a calculated one from the Alexandria database"}, "values": {"filled_shells": {"Tl 6s": {"electrons_per_atom": 1.9, "centre_eV": -3.17, "lower_mark_eV": -4.2, "upper_mark_eV": -0.2}, "Tl 6p": {"electrons_per_atom": 0.8, "centre_eV": null, "lower_mark_eV": null, "upper_mark_eV": -0.9}, "Br 4p": {"electrons_per_atom": 5.6, "centre_eV": -1.25, "lower_mark_eV": -2.4, "upper_mark_eV": -0.4}}, "shares_within_0.3_eV_of_the_valence_band_top_percent": {"Br 4p": 76, "Tl 6s": 22, "the rest": 1}, "shares_within_0.3_eV_of_the_conduction_band_bottom_percent": {"Tl 6p": 71, "Br 4p": 11, "the rest": 17}, "shares_of_the_highest_filled_state_percent": {"Br 4p": 77, "Tl 6s": 22, "the rest": 1}, "shares_of_the_lowest_empty_state_percent": {"Tl 6p": 72, "Br 4p": 13, "the rest": 15}}, "ground_state": {"method": "r²SCAN+rVV10", "program": "our DFT code", "energy_above_hull_meV_per_atom": 26, "magnetic_order": "none"}, "notes_on_the_results": {"notes": ["Part of Tl 6p lies far down, among the s bands, which pull its lower mark down to −13.6 eV, and can pull its centre too, which comes out at −3.47 eV, so neither is given as a value."]}, "run_times": {"this_property": ["Our DFT code, r²SCAN+rVV10 single point with density of states (16 atoms, 108 k-points, 784-point k-mesh for the density of states): 57 s on 16 vCPUs (Intel Xeon)."]}}